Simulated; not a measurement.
{"formula": "Ca2Ag7In12", "space_group": "P-6", "property": "relaxed structure and formation energy", "method": {"name": "r²SCAN", "program": "dft", "known_error": "On alloys and other crystals with few anions or none in our tests, it missed measured formation enthalpies by 0.05 eV per atom and volumes by 1.5% on average. Its competing phases and elements may have used any of our builds. Put on one zero, their energies agreed within 0.13 meV per atom in nine of ten, but about one magnetic run in fifty ended in another state."}, "notes": ["A learned potential took the relaxation's first steps, and DFT finished it. No distortion of lower symmetry was looked for, except any that an order of spins or orbitals brings, so the crystal may be unstable against one.", "The hull is built from a list of measured and predicted phases of these elements, in the same method. Most of those were relaxed by a learned potential and then loosely by DFT, which in a few left the potential's cell as it was.", "In our tests the cohesive energies of 22 transition metals missed by 0.4 eV per atom on average, and a compound carries its elements' errors in proportion.", "The states at the Fermi level are averaged over about 0.1 eV.", "A label such as Ca1 counts that element's sites, in the structure's order.", "The formation energy is relative to fcc Ca, fcc Ag and tetragonal In.", "Our list of phases has no other structure of this formula, so none was compared."], "values": {"formation_energy_eV_per_atom": -0.166, "energy_above_hull_meV_per_atom": 53, "cohesive_energy_eV_per_atom": 2.69, "band_gap_eV": 0.0, "states_at_fermi_level_per_eV_per_atom": 0.36, "unenhanced_sommerfeld_coefficient_mJ_per_K2_per_mol_of_atoms": 0.85, "density_g_per_cm3": 7.52, "volume_Å3_per_atom": 23.28, "magnetic_order": "none", "dimensions_of_bonding": 3, "is_polar": false, "nearest_neighbours_Å": {"Ag–In": 2.75, "Ca–Ag": 3.3}, "neighbours": {"Ca1": "6 Ag at 3.30 Å and 9 In (6 at 3.74 and 3 at 3.78 Å)", "Ca2": "6 Ag at 3.40 Å and 9 In (6 at 3.66 and 3 at 3.88 Å)", "Ag1": "9 In (3 at 2.81 and 6 at 3.13 Å) [tricapped trigonal prism]", "Ag2": "7 In at 2.75 to 3.05 Å and 2 Ca at 3.40 Å", "Ag3": "7 In at 2.78 to 3.05 Å and 2 Ca at 3.30 Å", "In1": "4 Ag (1 at 2.75, 1 at 2.83 and 2 at 2.93 Å), 5 In (2 at 3.11, 1 at 3.20 and 2 at 3.48 Å) and 2 Ca at 3.66 Å", "In2": "4 Ag (1 at 2.81, 2 at 2.85 and 1 at 2.94 Å), 7 In at 3.12 to 3.45 Å and 1 Ca at 3.78 Å [distorted cuboctahedron]", "In3": "4 Ag (1 at 2.78, 1 at 2.83 and 2 at 2.91 Å), 5 In (2 at 3.11, 2 at 3.12 and 1 at 3.35 Å) and 3 Ca (2 at 3.74 and 1 at 3.88 Å)", "In4": "5 Ag (3 at 3.05 and 2 at 3.13 Å) and 7 In at 3.29 to 3.48 Å"}, "lowest_mixture_of_other_formulas": [{"formula": "CaAg6In6", "space_group": "Immm", "share_of_atoms": 0.464, "formation_energy_eV_per_atom": -0.192, "structure_is_from": "Alexandria"}, {"formula": "AgIn2", "space_group": "Fm-3m", "share_of_atoms": 0.357, "formation_energy_eV_per_atom": -0.066, "structure_is_by_analogy": true}, {"formula": "CaIn2", "space_group": "P6_3/mmc", "share_of_atoms": 0.179, "formation_energy_eV_per_atom": -0.594, "structure_is_from": "the Materials Project"}], "energy_above_that_mixture_meV_per_atom": 53}, "structure": {"cell": {"a": 11.391, "c": 4.35}, "sites": [["Ca", "1a", 0, 0, 0], ["Ca", "1d", "1/3", "2/3", 0.5], ["Ag", "1e", "2/3", "1/3", 0], ["Ag", "3j", 0.0809, 0.4713, 0], ["Ag", "3k", 0.2337, 0.1959, 0.5], ["In", "3j", 0.11, 0.7257, 0], ["In", "3j", 0.3828, 0.1737, 0], ["In", "3k", 0.0504, 0.2891, 0.5], ["In", "3k", 0.5292, 0.4223, 0.5]], "relaxed_in": "r²SCAN", "before_relaxation": {"source": "a calculated one from the Alexandria database", "space_group": "P-6", "cell": {"a": 11.629, "c": 4.306}, "sites": [["Ca", "1a", 0, 0, 0], ["Ca", "1d", "1/3", "2/3", 0.5], ["Ag", "1e", "2/3", "1/3", 0], ["Ag", "3j", 0.0882, 0.4743, 0], ["Ag", "3k", 0.231, 0.1909, 0.5], ["In", "3j", 0.106, 0.7211, 0], ["In", "3j", 0.3857, 0.1716, 0], ["In", "3k", 0.0537, 0.2888, 0.5], ["In", "3k", 0.531, 0.4233, 0.5]]}}, "notes_on_the_results": {"notes": ["The AgIn₂ in the mixture lies 19 meV per atom below a measured form, which is in space group I4/mcm (COD 1509415).", "No lower state came from starting with parallel spins."]}, "run_times": {"relaxation_and_ground_state": ["The learned potential PET-MAD, first guess at the structure, which DFT may not use (21 atoms): 14 s on 4 vCPUs (Intel Xeon).", "r²SCAN single point, 2 runs (21 atoms): 50 s (72 k-points, light settings) and 60 s (20 k-points, spin-polarised) on 4 vCPUs (Intel Xeon).", "r²SCAN single point, 3 runs (21 atoms): from 23 s (72 k-points, spin-polarised, light settings) to 57 s (300 k-points) on 16 vCPUs (Intel Xeon), summing to 1.8 min.", "r²SCAN relaxation, 2 runs (21 atoms): 47 s (300 k-points, 5 steps) and 60 s (144 k-points, 8 steps) on 16 vCPUs (Intel Xeon).", "r²SCAN single point with band energies (21 atoms, 144 k-points, bands at 78 k-points): 88 s on 16 vCPUs (Intel Xeon).", "Together these used 89 vCPU-minutes."]}}